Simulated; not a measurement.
{"formula": "CeCuGa3", "space_group": "I4mm", "property": "plasma frequency and Fermi velocity", "method": {"name": "r²SCAN", "program": "The DFT code and BoltzTraP2 26.3.1", "known_error": "In our tests on 28 metals, its plasma frequencies missed the measured ones by 13% in the median and were mostly too high, most of all in the magnets Fe and FeSn, at 1.7 and 2.6 times the measured."}, "notes": ["BoltzTraP2 interpolated the bands from 2378 irreducible k-points. The sums over the Fermi surface are at 300 K, without spin–orbit coupling, averaged over magnetic domains. The plasma frequency is Drude's, unscreened. All electrons are taken to have one mean free path λ, which isn't calculated. Correlations that make electrons heavier are left out.", "These are the figures of the magnetic order that is given, and can change much with that order.", "Where Ce's 4f states lie at the Fermi level, their correlation can make the real velocity and plasma frequency far lower.", "The remaining notes are on the crystal's structure and ground state.", "r²SCAN leaves the 4f electron of trivalent Ce at the Fermi level, which can make an insulator a metal. A partly filled 4f shell has several states in r²SCAN, and a calculation can end in one that is up to 0.1 eV per atom above the lowest.", "r²SCAN can give a metal moments that are too large, or that the real one lacks, and can choose the wrong order."], "caution": "The crystal's structure or ground state is in some doubt; see the notes after the results.", "values": {"plasma_frequency_eV": 3.75, "rms_fermi_velocity_1e5_m_per_s": 5.01, "resistivity_times_mean_free_path_1e-16_ohm_m2": 19.4, "lowest_plasma_frequency_eV": 3.19, "highest_plasma_frequency_eV": 4.01, "resistivity_times_mean_free_path_along_best_axis_1e-16_ohm_m2": 17.3, "resistivity_times_mean_free_path_along_worst_axis_1e-16_ohm_m2": 25.4}, "structure": {"cell": {"a": 4.245, "c": 10.329}, "sites": [["Ce", "2a", 0, 0, 0], ["Cu", "2a", 0, 0, 0.3621], ["Ga", "2a", 0, 0, 0.5922], ["Ga", "4b", 0, 0.5, 0.247]], "relaxed_in": "r²SCAN", "starting_structure": "a measured one from the Crystallography Open Database"}, "ground_state": {"method": "r²SCAN", "program": "dft", "energy_above_hull_meV_per_atom": 0, "magnetic_order": "antiferromagnetic", "kind_of_order_is_decided_in_this_method": false}, "notes_on_the_results": {"notes": ["The plasma frequency is 4.01 eV in the ab plane and 3.19 along c, with a root mean square of 3.75. On their own k-mesh, these sums have 0.40 states per eV and atom at the Fermi level.", "The resistivity times λ is 17.3 × 10⁻¹⁶ Ω m² in the ab plane and 25.4 along c, with a harmonic mean of 19.4.", "The remaining notes are on the crystal's structure and ground state.", "Learned potentials relaxed some other structures of this formula and put them higher, and DFT didn't calculate them, so one may still be lower.", "The magnetic order is undecided, since the lowest states are too close to rank with confidence.", "In its magnetic order, a distortion strains the crystal by up to 0.2% and shifts atoms by up to 0.01 Å, which is averaged out in the structure that is given."]}, "run_times": {"this_property": ["r²SCAN single point with band energies, 10 runs (10 atoms, 576 k-points, spin-polarised): from 13 min (bands at 134 k-points) to 20 min (bands at 793 k-points) on 16 vCPUs (AMD EPYC), summing to 2.5 h.", "BoltzTraP2, band interpolation and Boltzmann transport, 4 runs (10 atoms): from 6 s (14 bands, 134 irreducible k-points) to 38 s (16 bands, 2,378 irreducible k-points) on 4 vCPUs, summing to 69 s.", "Together these used 41 vCPU-hours."]}}